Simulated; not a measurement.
{"formula": "CaScNi2Ga", "space_group": "Imm2", "property": "Bader charges", "method": {"name": "r²SCAN, with Bader's analysis of the density", "program": "our DFT code", "known_error": "In our tests on over 100 crystals, our DFT code's and VASP's mean charges of an element differed by 0.01 e in the median, and by about 0.3 e at most, in perchlorates, where our DFT code's match a calculation with all the electrons."}, "notes": ["A Bader charge is not an oxidation state: in a salt it's usually smaller, and in an alloy it also counts how the atoms share the space.", "Our own script averages the atoms' charges, and gives any maximum of the density on a bond between two like atoms of a non-metal or metalloid to those atoms.", "Electrons between the atoms, as in an electride, count as an atom's unless the density has a maximum there."], "structure": {"cell": {"a": 4.01, "b": 5.209, "c": 8.299}, "sites": [["Ca", "2a", 0, 0, 0], ["Sc", "2a", 0, 0, 0.3907], ["Ni", "4d", 0, 0.2639, 0.7075], ["Ga", "2b", 0, 0.5, 0.1996]], "relaxed_in": "r²SCAN", "starting_structure": "a calculated one from the Open Quantum Materials Database"}, "values": {"mean_charges_e": {"Ca": 1.27, "Sc": 1.48, "Ni": -1.06, "Ga": -0.65}, "mean_basin_volumes_Å3": {"Ca": 13.0, "Sc": 12.9, "Ni": 19.7, "Ga": 21.3}}, "ground_state": {"method": "r²SCAN", "program": "our DFT code", "energy_above_hull_meV_per_atom": 107, "magnetic_order": "none"}, "run_times": {"this_property": ["Our DFT code, r²SCAN single point with Bader charges (5 atoms, 960 k-points): 37 s on 4 vCPUs (AMD EPYC)."]}}